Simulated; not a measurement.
{"formula": "Li2PtH6", "space_group": "Fm-3m", "property": "self-trapping of a carrier as a small polaron", "of": {"carrier": "electron"}, "method": {"name": "r²SCAN supercell at one k-point, searched from several distortions in PBEsol, with the carrier's self-interaction avoided by taking its energy from an orbital of the distorted, neutral cell and its forces from a run with a twentieth of it", "program": "VASP 6.6.1, with our DFT code for the permittivities", "known_error": "In 34 cases in oxides and halides, of which only three were free holes, it agreed with measurement on whether a carrier traps itself."}, "notes": ["A starting distortion around a single atom was calculated for Pt, and for no other element.", "The values leave out spin–orbit coupling.", "The remaining notes are on the crystal's structure and ground state.", "The gap in r²SCAN is typically 20 to 30% too narrow, by our tests."], "structure": {"cell": {"a": 6.692}, "sites": [["Li", "8c", 0.25, 0.25, 0.25], ["Pt", "4a", 0, 0, 0], ["H", "24e", 0.2436, 0, 0]], "relaxed_in": "r²SCAN", "starting_structure": "a calculated one from the Materials Project"}, "values": {"trapping_energy_eV": 0.0}, "ground_state": {"method": "r²SCAN", "program": "our DFT code", "energy_above_hull_meV_per_atom": 0, "magnetic_order": "none"}, "notes_on_the_results": {"notes": ["The supercell has 72 atoms, and its images lie 9.5 Å apart. In that cell, at one mean-value k-point, away from Γ, VASP relaxed one starting distortion with PBEsol, in which it never bound the electron, and then that one with r²SCAN. In r²SCAN, at that k-point, the undistorted cell's lowest empty orbital is 71% on Pt, 22% on H and 6% on Li, counting only what lies within spheres about the atoms, which would miss much of it if it is s-like.", "No self-trapped electron was found. From the likeliest starting structure it spread too far to count as localised in both functionals, even when the forces that it exerts on the atoms were artificially increased. So the trapping energy is given as 0. A large polaron, wider than the cell, isn't ruled out."]}, "run_times": {"this_property": ["Our DFT code, r²SCAN DFPT Γ-point phonons, permittivity and Born charges with their ground state (9 atoms, 5×5×5 k-mesh, 6×6×6 k-mesh for the field's response in a reduced basis, 10×10×10 k-mesh for the sum of the electric susceptibility): 71 s on 4 vCPUs (Intel Xeon)."]}}